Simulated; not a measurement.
{"formula": "Sc4Ru2PdCu", "space_group": "R-3m", "property": "optical response and colour of a metal", "method": {"name": "r²SCAN", "program": "dft", "known_error": "In our tests on 21 metals, its reflectance near 633 nm missed the measured one by 4 percentage points in the median, but by 19 to 28 in copper, TiN and AuAl₂, and in an earlier test by 38 in VN."}, "notes": ["The spectrum is that of independent particles, without local fields or spin–orbit coupling. The free electrons' damping isn't calculated, but taken as 0.1 eV. The transitions between bands are smeared by 0.1 eV, and their lifetimes, which would smooth peaks and dips, are left out.", "A reflectance is a flat surface's at normal incidence, and the colour is that of its mirror reflection in daylight. They and ε are means over polarisations. The film is free-standing and has that mean ε, and the sunlight is AM1.5G. The sphere is far smaller than the wavelength, and a value for a range is a mean over photon energy.", "The lowest plasmon is taken as the first energy at which ε₁ rises through zero with an ε₂ under 2, or under 5 if that zero is sharp. The strongest peak of energy loss can lie far higher. Over 8 eV ε₁ often grazes zero, so the plasmon can be many eV wide, and another zero could have counted. Its energy hasn't been tested against measurement."], "values": {"unscreened_plasma_energy_of_free_electrons_eV": 4.39, "polarisation_of_plasmon_and_onset": "none, as they are those of the mean ε", "lowest_plasmon_eV": 12.45, "interband_onset_eV": null, "reflectance_percent": {"450 nm": 43, "550 nm": 43, "633 nm": 54, "650 nm": 56}, "permittivity_at_633_nm": {"ε1": -4.4, "ε2": 12}, "interband_ε2": {"0.5 eV": 68, "0.75 eV": 45, "1 eV": 45, "1.25 eV": 34, "1.5 eV": 23, "2 eV": 12, "3 eV": 11, "5 eV": 10}, "plasmonic_quality_−ε1/ε2_at_633_nm": 0.35, "colour_CIELAB": {"L*": 74, "a*": 6, "b*": 4, "C*": 7}, "sunlight_absorbed_by_an_opaque_piece_percent": 40, "daylight_through_a_10_nm_film_percent": 37, "width_of_hyperbolic_range_eV": 0.0, "absorption_of_a_small_sphere_in_water_um2_per_um3": {"400 to 700 nm": 20, "700 to 1350 nm": 4.8}, "mean_interband_ε2_from_800_to_2500_nm": 41}, "structure": {"cell": {"a": 4.552, "c": 22.339}, "sites": [["Sc", "6c", 0, 0, 0.1258], ["Sc", "6c", 0, 0, 0.3759], ["Ru", "6c", 0, 0, 0.2495], ["Pd", "3a", 0, 0, 0], ["Cu", "3b", 0, 0, 0.5]], "relaxed_in": "r²SCAN", "starting_structure": "a calculated one from the Alexandria database"}, "ground_state": {"method": "r²SCAN", "program": "dft", "energy_above_hull_meV_per_atom": 27, "magnetic_order": "none"}, "notes_on_the_results": {"notes": ["The free electrons' plasma energy is 4.39 eV (4.4 across c and 4.3 along c). The mean ε₁ first rises through zero at 2.26 eV, but with an ε₂ of 11 that is too damped to count as a plasmon. The lowest zero that is sharp, or has little loss, is the plasmon at 12.45 eV.", "Up to 8 eV, the mean ε₂ of the transitions between bands has a local peak of 17 at 4.6 eV. It is already over 1 at 0.3 eV, the lowest energy that is looked at, so no onset is given. A clear window, in which it stays under 1 just above the plasmon, is looked for only where the plasmon lies under 5 eV.", "The absorption of a small sphere of it in water has no strong, clear peak between 0.5 and 5 eV, but rises to 48 μm² per μm³ by 5 eV. The sphere's plasmon needs ε₁ near −3.5 and a small ε₂."]}, "run_times": {"this_property": ["r²SCAN single point with independent-particle optics (8 atoms, 500 k-points, 134 bands, k·p interpolation between the k-points): 91 s on 4 vCPUs (AMD EPYC)."]}}